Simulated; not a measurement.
{"formula": "TiCl3", "space_group": "P6_3/mcm", "property": "Bader charges", "method": {"name": "r²SCAN+U+rVV10 (U = 1.4 eV on Ti), with Bader's analysis of the density", "program": "our DFT code", "known_error": "In our tests on over 100 crystals, our DFT code's and VASP's mean charges of an element differed by 0.01 e in the median, and by about 0.3 e at most, in perchlorates, where our DFT code's match a calculation with all the electrons."}, "notes": ["A Bader charge is not an oxidation state: in a salt it's usually smaller, and in an alloy it also counts how the atoms share the space.", "Our own script averages the atoms' charges, and gives any maximum of the density on a bond between two like atoms of a non-metal or metalloid to those atoms.", "The remaining notes are on the crystal's structure and ground state.", "A real form can lie above another if it is made at high pressure or temperature. DFT can also misrank two forms, as r²SCAN puts rutile above anatase, and hcp Co above bcc.", "In our tests on five chlorides and bromides, the gap in r²SCAN with a U was up to 1.5 eV too narrow.", "r²SCAN+U+rVV10 can choose the wrong magnetic order, or give one to a crystal that really has none.", "A U can give moments to a compound with one d electron that really has none, as it does the metal SrVO₃, and VO₂, whose ions really pair."], "caution": "The crystal's structure or ground state is in some doubt; see the notes after the results.", "structure": {"cell": {"a": 6.196, "c": 5.889}, "sites": [["Ti", "2b", 0, 0, 0], ["Cl", "6g", 0.3112, 0, 0.25]], "relaxed_in": "r²SCAN+U+rVV10 (U = 1.4 eV on Ti)", "starting_structure": "a measured one from the Crystallography Open Database"}, "values": {"mean_charges_e": {"Ti": 1.89, "Cl": -0.63}, "mean_basin_volumes_Å3": {"Ti": 9.1, "Cl": 29.5}}, "ground_state": {"method": "r²SCAN+U+rVV10", "program": "our DFT code", "energy_above_hull_meV_per_atom": 32, "magnetic_order": "antiferromagnetic"}, "notes_on_the_results": {"notes": ["The remaining notes are on the crystal's structure and ground state.", "The crystal lies 32 meV per atom above another structure of this formula, a measured one (COD 1535654) in space group C2/m."]}, "run_times": {"this_property": ["Our DFT code, r²SCAN+U+rVV10 single point with Bader charges (8 atoms, 252 k-points, spin-polarised): 38 s on 4 vCPUs (AMD EPYC)."]}}